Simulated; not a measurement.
{"formula": "MoNiAsO", "space_group": "Pmmn", "property": "plasma frequency and Fermi velocity", "method": {"name": "r²SCAN", "program": "The DFT code and BoltzTraP2 26.3.1", "known_error": "In our tests on 28 metals, its plasma frequencies missed the measured ones by 13% in the median and were mostly too high, most of all in the magnets Fe and FeSn, at 1.7 and 2.6 times the measured."}, "notes": ["BoltzTraP2 interpolated the bands from 900 irreducible k-points. The sums over the Fermi surface are at 300 K, without spin–orbit coupling. The plasma frequency is Drude's, unscreened. All electrons are taken to have one mean free path λ, which isn't calculated. Correlations that make electrons heavier are left out."], "values": {"plasma_frequency_eV": 3.21, "rms_fermi_velocity_1e5_m_per_s": 3.43, "resistivity_times_mean_free_path_1e-16_ohm_m2": 17.3, "lowest_plasma_frequency_eV": 2.03, "highest_plasma_frequency_eV": 4.35, "resistivity_times_mean_free_path_along_best_axis_1e-16_ohm_m2": 9.69, "resistivity_times_mean_free_path_along_worst_axis_1e-16_ohm_m2": 39.7}, "structure": {"origin_choice": 2, "cell": {"a": 3.041, "b": 3.663, "c": 8.636}, "sites": [["Mo", "2a", 0.25, 0.25, 0.1505], ["Ni", "2b", 0.25, 0.75, 0.5517], ["As", "2a", 0.25, 0.25, 0.6993], ["O", "2b", 0.25, 0.75, 0.0151]], "relaxed_in": "r²SCAN", "starting_structure": "a calculated one from the Open Quantum Materials Database"}, "ground_state": {"method": "r²SCAN", "program": "dft", "energy_above_hull_meV_per_atom": 371, "magnetic_order": "none"}, "notes_on_the_results": {"notes": ["The plasma frequency is 4.35 eV along a, 2.80 along b and 2.03 along c, with a root mean square of 3.21. On their own k-mesh, these sums have 0.40 states per eV and atom at the Fermi level.", "The resistivity times λ is 9.69 × 10⁻¹⁶ Ω m² along a, 22.1 along b and 39.7 along c, with a harmonic mean of 17.3.", "The remaining notes are on the crystal's structure and ground state.", "The crystal's relaxation began in space group P4/nmm with 8 atoms in the primitive cell, and didn't keep that symmetry."]}, "run_times": {"this_property": ["r²SCAN single point with band energies, 5 runs (8 atoms, 480 k-points): from 23 s (bands at 357 k-points) to 71 s (bands at 900 k-points) on 4 vCPUs (Intel Xeon), summing to 3.5 min.", "BoltzTraP2, band interpolation and Boltzmann transport, 3 runs (8 atoms, 6 bands): from 5 s (150 irreducible k-points) to 8 s (900 irreducible k-points) on 4 vCPUs (AMD EPYC), summing to 19 s.", "Together these used 15 vCPU-minutes."]}}